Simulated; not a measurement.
{"formula": "LiCuGa2Te4", "space_group": "I-4", "property": "band gap", "method": {"name": "HSE06, without phonons or spin–orbit coupling, but for the values that name the coupling", "program": "dft", "known_error": "In our tests on 80 compounds of Cu or Ag, HSE06 missed the measured gap by 0.35 eV on average, and was usually too narrow."}, "notes": ["The change that spin–orbit coupling makes to the gap is from HSE06 made self-consistent with it.", "Coordinates of k are in the reciprocal axes of the conventional cell."], "structure": {"cell": {"a": 6.113, "c": 11.971}, "sites": [["Li", "2a", 0, 0, 0], ["Cu", "2c", 0, 0.5, 0.25], ["Ga", "2b", 0, 0, 0.5], ["Ga", "2d", 0, 0.5, 0.75], ["Te", "8g", 0.2421, 0.2506, 0.3718]], "relaxed_in": "r²SCAN+rVV10", "starting_structure": "a calculated one, made by putting other elements into a structure from the Materials Project or the Crystallography Open Database and relaxing it with the learned potential PET-OMat"}, "values": {"band_gap_eV": 1.81, "gap_type": "indirect", "valence_top_at": "Γ", "conduction_bottom_at": "zone-boundary point k = (0.5, 0.5, 0)", "least_direct_gap_eV": 1.84, "least_direct_gap_at": "Γ", "band_gap_with_spin_orbit_eV": 1.56, "least_direct_gap_with_spin_orbit_eV": 1.59}, "ground_state": {"method": "r²SCAN+rVV10", "program": "dft", "energy_above_hull_meV_per_atom": 10, "band_gap_eV": 1.24, "band_gap_with_spin_orbit_eV": 1.05, "magnetic_order": "none"}, "run_times": {"this_property": ["HSE06 single point with band energies (8 atoms, 75 k-points, bands at 4 k-points): 43 s on 16 vCPUs (AMD EPYC).", "HSE06 single point (8 atoms, 16 k-points): 9 s on 16 vCPUs (AMD EPYC).", "HSE06+SOC single point (8 atoms, 16 k-points): 27 s on 16 vCPUs (AMD EPYC).", "Together these used 21 vCPU-minutes."]}}